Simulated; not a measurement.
{"material": "amorphous SiO₂/largely crystalline HfO₂ with an oxide layer of 50% In and 50% La, at 10.9×10¹⁴ cations/cm²", "family": "thinner and thicker dipole layers between amorphous silica and largely crystalline hafnia", "design": {"dopant": "In", "codopant": "La", "share": 50, "cations": 12}, "added_cations_1e14_per_cm2": {"In": 5.44, "La": 5.44}, "method": "Learned potentials made this structure. NEP89 quenched the two films, and PET-MAD relaxed them, and then, with every mass set to 25 u, melted the middle of the stack at 5000 K, held it at 3200 K for 4.5 ps, cooled it to 1400 K in 9 ps and then to 100 K, and relaxed it. r²SCAN at 500 eV (PAW, Γ point, dipole correction) then relaxed it for up to 12 steps, towards 0.12 eV/Å. Atoms tagged 0 stayed where the potentials put them, and those tagged 2 moved as one body. The undoped stacks' and crystalline oxides' values were calculated beforehand in the DFT code, with the same PAW files. A threshold shift is the vacuum step of a blank, which is the same stack with a layer of HfO₂, less this stack's. The blank's layer has as many cations as this one. What HSE06 adds to the blank is taken from a blank with eight. No cell was tested for whether bonds still join the silica to the hafnia.", "check_against_measurements": "At this dose the method failed its check. With La, Al and Y, mean shifts from the blank were 0.37 V off, where predicting no shift gives 0.29, though the three came out in the measured order. From the stack with no layer, which wasn't the check's zero, they were 0.20 V off. The measured values were interpolated or scaled from other doses, and the other elements and quantities are unchecked at this one. No measured shift was compared for In. Measured with La alone, in other stacks: −55 mV for each 10¹⁴/cm² (Suarez-Segovia et al., IEEE Electron Device Letters), and −0.35 V from a cap of unknown dose (Sato et al., VLSI Symposium 2008).", "limits": "There is no silicon channel, gate metal or fixed charge, and the layer was put at the interface by hand. The potentials have no explicit long-range electrostatics. PET-MAD's energies favour large dipoles more than r²SCAN's do, so it probably exaggerates differences between layers. The slab's free faces can set its gap. The melt's height is fixed by an assumed volume for each oxide, which the added thickness mostly repeats.", "note": "This is one small glass. Its step scatters from glass to glass by 0.6 to 1.2 V, depending on the layer, so only the mean of many is a prediction. A state's shares are as the DFT code divides it among the atoms, and another division would give other shares.", "zero_of_the_shifts": "The blank only adds HfO₂ to HfO₂, which should shift nothing, yet its vacuum step lies 0.41 ± 0.05 V from that of the stack with no layer, for an unknown cause. So the zero of these shifts is unsure by about that much, and those from the blank were mostly more negative than the measured ones.", "threshold_shift_of_all_cells_V": {"mean": -0.712, "standard_error": 0.066, "cells": 126, "mean_from_the_stack_with_no_layer": -0.309}, "r2SCAN": {"vacuum_step_hafnia_less_silica_eV": -0.852, "slab_gap_eV": 2.779, "highest_filled_state_shares": {"O": 0.94, "Si": 0.01, "Hf": 0.02, "La": 0.03, "In": 0.0}, "lowest_empty_state_shares": {"O": 0.53, "Si": 0.03, "Hf": 0.01, "La": 0.05, "In": 0.39}, "threshold_shift_V": -1.193, "largest_force_left_eV_per_angstrom": 0.105, "dopants": {"In": {"effective_coordination_number": 4.85, "oxygen_bond_angstrom": 2.135, "share_of_its_oxygens_on_Si": 0.5, "share_of_its_oxygens_on_Hf": 0.27}, "La": {"effective_coordination_number": 4.62, "oxygen_bond_angstrom": 2.378, "share_of_its_oxygens_on_Si": 0.41, "share_of_its_oxygens_on_Hf": 0.41}}, "Si_O_Si_bridges": 40, "oxygens_on_one_Si": 16, "O_O_bonds": 0}, "structure_from_the_learned_potentials": {"cell_angstrom": [10.5, 10.5, 30.0], "elements": "O O O O Si O O Si O O O Si O O Si O O Si O O O O O O O O O O Si O Si O Si O O Si O Si O O O O Si O Si O O Si O O Si Si Si O O Si O O O O O Si Si O Si Si O Si Si Si O O O O O O O O O O Hf Hf Hf Hf Hf O Hf O O Hf Hf O O O O O O O O Hf O O O Hf Hf O Hf O O Hf Hf O Hf O O Hf O O O O O O Hf O O Hf Hf Hf O O Hf Hf Hf O Hf O O O O O O O O O La O O O La In O O O O O La O La In La In In O O O O O O O O La In O In", "tags": "010000101011000010001100101101100111011101101010101010001111111000110110212121212221211122121222221122121221111222212111122112112111222211111221111111111111111111111111111111", "positions_angstrom": [[1.927, 1.31, 7.486], [10.028, 7.105, 13.967], [3.949, 4.829, 5.714], [0.362, 1.265, 5.365], [1.901, 1.433, 5.853], [4.692, 8.739, 5.23], [8.895, 5.828, 11.132], [2.369, 4.428, 5.844], [1.487, 0.835, 11.789], [0.579, 6.617, 7.288], [5.102, 8.641, 12.059], [7.498, 5.107, 11.345], [9.398, 4.539, 7.065], [5.057, 4.369, 7.915], [8.849, 8.543, 5.91], [2.846, 0.21, 5.338], [2.537, 9.879, 17.502], [0.757, 1.27, 8.602], [10.086, 7.746, 5.189], [2.122, 8.178, 5.709], [0.437, 9.026, 12.1], [0.798, 6.479, 11.712], [7.41, 8.107, 5.277], [7.438, 3.297, 8.291], [5.206, 2.945, 10.082], [5.612, 6.641, 6.524], [7.369, 8.212, 9.905], [4.596, 8.02, 9.436], [5.364, 5.053, 6.484], [0.244, 2.935, 12.443], [4.266, 2.839, 11.433], [6.166, 9.104, 7.348], [8.04, 3.655, 6.814], [2.68, 3.211, 11.182], [0.206, 5.194, 9.407], [8.776, 8.52, 9.054], [9.86, 1.13, 7.797], [1.397, 9.891, 11.031], [4.254, 1.328, 11.957], [0.669, 2.39, 9.778], [2.357, 2.89, 5.291], [8.559, 10.138, 9.373], [8.869, 6.375, 14.911], [6.804, 4.389, 6.003], [1.286, 2.395, 11.314], [1.598, 4.3, 7.3], [7.263, 0.022, 11.601], [5.981, 8.136, 6.041], [0.957, 1.579, 16.124], [1.528, 5.65, 5.09], [10.493, 0.244, 15.916], [9.491, 1.085, 6.21], [6.084, 3.88, 9.078], [8.904, 10.156, 5.758], [3.611, 9.394, 7.536], [0.962, 7.053, 5.771], [4.68, 3.908, 12.587], [3.75, 6.495, 11.393], [10.006, 7.746, 9.758], [0.953, 10.352, 9.509], [6.657, 5.108, 9.966], [0.752, 7.605, 12.928], [7.112, 9.85, 10.129], [8.875, 8.168, 7.484], [4.966, 9.235, 8.427], [0.256, 5.11, 7.803], [6.758, 5.899, 12.555], [10.259, 6.315, 10.484], [3.306, 9.262, 5.937], [4.025, 8.0, 10.966], [5.698, 10.323, 9.45], [8.444, 2.309, 5.99], [2.559, 6.729, 24.848], [2.607, 0.416, 21.236], [2.555, 1.48, 24.851], [2.51, 8.163, 21.018], [6.057, 9.169, 24.907], [9.585, 8.237, 20.978], [4.304, 1.519, 22.897], [6.072, 5.419, 17.425], [9.557, 5.358, 23.377], [4.307, 2.772, 24.481], [0.808, 8.021, 24.479], [9.551, 4.379, 19.636], [7.806, 8.022, 24.478], [6.778, 1.93, 14.001], [0.801, 7.076, 20.785], [0.726, 3.26, 19.176], [7.806, 1.522, 22.896], [0.807, 2.771, 24.48], [0.818, 1.848, 20.789], [2.558, 9.17, 24.91], [4.96, 5.771, 14.587], [0.808, 4.243, 23.091], [0.803, 1.521, 22.895], [2.557, 3.921, 24.908], [9.556, 6.726, 24.849], [7.804, 6.772, 22.894], [6.076, 5.631, 21.147], [2.581, 9.662, 19.548], [6.055, 6.728, 24.849], [9.557, 3.917, 24.902], [0.785, 8.476, 19.158], [2.559, 0.108, 23.382], [9.572, 9.779, 19.43], [6.057, 1.479, 24.851], [6.057, 5.358, 23.378], [4.336, 0.524, 19.214], [7.968, 8.381, 19.082], [7.894, 7.093, 20.787], [4.374, 1.826, 20.778], [7.806, 9.495, 23.091], [6.057, 0.108, 23.381], [9.558, 9.166, 24.902], [6.058, 3.92, 24.906], [7.766, 1.792, 20.726], [4.305, 6.769, 22.892], [6.14, 8.154, 20.909], [9.527, 2.941, 21.051], [2.589, 2.928, 20.847], [9.497, 0.415, 21.161], [4.307, 4.243, 23.092], [4.306, 8.02, 24.479], [6.224, 9.028, 17.355], [6.085, 2.95, 20.969], [7.807, 2.772, 24.479], [6.045, 9.569, 19.433], [6.072, 4.473, 19.446], [4.307, 9.493, 23.092], [2.501, 5.639, 21.215], [2.507, 4.466, 19.445], [4.282, 7.063, 20.775], [9.558, 0.108, 23.379], [0.811, 9.494, 23.092], [2.557, 5.358, 23.379], [7.806, 4.244, 23.09], [6.063, 0.385, 21.189], [0.756, 5.791, 19.186], [4.28, 8.494, 19.311], [9.569, 5.643, 21.243], [2.697, 4.277, 17.346], [9.557, 1.476, 24.852], [0.806, 6.769, 22.894], [2.092, 4.518, 14.349], [0.832, 7.743, 16.965], [7.515, 7.281, 15.062], [0.845, 0.508, 19.336], [4.2, 5.741, 19.266], [8.727, 1.603, 12.678], [3.281, 5.59, 13.133], [9.751, 10.032, 17.233], [7.733, 0.454, 19.154], [3.027, 7.315, 16.456], [7.832, 3.281, 19.156], [7.944, 5.799, 19.21], [3.369, 9.342, 15.449], [2.178, 7.538, 13.668], [6.852, 0.381, 16.14], [4.141, 5.628, 16.674], [3.072, 1.794, 17.394], [5.578, 0.199, 12.85], [7.339, 7.126, 17.372], [2.761, 9.045, 10.948], [4.404, 3.202, 19.105], [4.616, 0.912, 16.064], [7.675, 3.599, 11.952], [8.612, 4.8, 14.539], [9.295, 0.829, 14.907], [5.787, 9.454, 14.479], [9.346, 6.461, 16.499], [0.378, 3.547, 14.859], [6.438, 4.081, 13.765], [0.902, 9.538, 15.294], [5.977, 7.475, 13.647]]}, "structure_after_r2SCAN": {"cell_angstrom": [10.5, 10.5, 30.0], "elements": "O O O O Si O O Si O O O Si O O Si O O Si O O O O O O O O O O Si O Si O Si O O Si O Si O O O O Si O Si O O Si O O Si Si Si O O Si O O O O O Si Si O Si Si O Si Si Si O O O O O O O O O O Hf Hf Hf Hf Hf O Hf O O Hf Hf O O O O O O O O Hf O O O Hf Hf O Hf O O Hf Hf O Hf O O Hf O O O O O O Hf O O Hf Hf Hf O O Hf Hf Hf O Hf O O O O O O O O O La O O O La In O O O O O La O La In La In In O O O O O O O O La In O In", "tags": "010000101011000010001100101101100111011101101010101010001111111000110110212121212221211122121222221122121221111222212111122112112111222211111221111111111111111111111111111111", "positions_angstrom": [[1.927, 1.31, 7.486], [10.121, 7.232, 13.864], [3.949, 4.829, 5.714], [0.362, 1.265, 5.365], [1.901, 1.433, 5.853], [4.692, 8.739, 5.23], [8.928, 6.044, 11.109], [2.369, 4.428, 5.844], [1.524, 0.97, 11.709], [0.579, 6.617, 7.288], [5.114, 8.799, 11.956], [7.522, 5.314, 11.198], [9.398, 4.539, 7.065], [5.057, 4.369, 7.915], [8.849, 8.543, 5.91], [2.846, 0.21, 5.338], [2.629, 10.398, 17.143], [0.757, 1.27, 8.602], [10.086, 7.746, 5.189], [2.122, 8.178, 5.709], [0.48, 9.138, 12.027], [0.877, 6.59, 11.636], [7.41, 8.107, 5.277], [7.438, 3.297, 8.291], [5.306, 3.044, 10.112], [5.612, 6.641, 6.524], [7.407, 8.246, 9.908], [4.624, 8.011, 9.399], [5.364, 5.053, 6.484], [0.283, 3.124, 12.278], [4.286, 2.967, 11.398], [6.166, 9.104, 7.348], [8.04, 3.655, 6.814], [2.727, 3.341, 11.045], [0.192, 5.23, 9.403], [8.8, 8.564, 9.039], [9.86, 1.13, 7.797], [1.444, 10.0, 10.999], [4.216, 1.448, 11.896], [0.676, 2.452, 9.704], [2.357, 2.89, 5.291], [8.54, 10.181, 9.292], [8.912, 6.544, 14.76], [6.804, 4.389, 6.003], [1.342, 2.528, 11.213], [1.598, 4.3, 7.3], [7.305, 0.1, 11.517], [5.981, 8.136, 6.041], [1.021, 1.878, 15.847], [1.528, 5.65, 5.09], [10.59, 0.543, 15.588], [9.491, 1.085, 6.21], [6.126, 3.958, 9.061], [8.904, 10.156, 5.758], [3.611, 9.394, 7.536], [0.962, 7.053, 5.771], [4.698, 4.015, 12.564], [3.755, 6.592, 11.316], [10.082, 7.844, 9.697], [0.932, 10.385, 9.493], [6.724, 5.274, 9.794], [0.834, 7.733, 12.835], [7.116, 9.882, 10.081], [8.875, 8.168, 7.484], [4.966, 9.235, 8.427], [0.256, 5.11, 7.803], [6.721, 6.068, 12.383], [10.314, 6.418, 10.437], [3.306, 9.262, 5.937], [4.043, 8.094, 10.918], [5.689, 10.345, 9.425], [8.444, 2.309, 5.99], [2.606, 7.259, 24.445], [2.654, 0.928, 20.831], [2.602, 2.009, 24.448], [2.548, 8.67, 20.637], [6.104, 9.699, 24.503], [9.645, 8.754, 20.604], [4.351, 2.049, 22.493], [6.153, 5.765, 17.09], [9.605, 5.888, 22.973], [4.355, 3.302, 24.078], [0.856, 8.551, 24.075], [9.587, 4.875, 19.248], [7.853, 8.552, 24.075], [6.882, 2.122, 13.77], [0.853, 7.578, 20.391], [0.748, 3.745, 18.8], [7.854, 2.052, 22.493], [0.855, 3.301, 24.076], [0.844, 2.343, 20.383], [2.605, 9.699, 24.507], [4.982, 6.067, 14.423], [0.856, 4.773, 22.687], [0.85, 2.05, 22.491], [2.605, 4.45, 24.505], [9.603, 7.256, 24.445], [7.852, 7.301, 22.49], [6.099, 6.14, 20.764], [2.616, 10.159, 19.168], [6.103, 7.258, 24.445], [9.605, 4.447, 24.498], [0.836, 8.952, 18.763], [2.607, 0.638, 22.978], [9.627, 10.248, 19.04], [6.104, 2.009, 24.448], [6.104, 5.888, 22.974], [4.396, 1.011, 18.83], [8.028, 8.86, 18.713], [7.949, 7.606, 20.422], [4.418, 2.322, 20.381], [7.854, 10.024, 22.687], [6.104, 0.638, 22.978], [9.605, 9.696, 24.499], [6.105, 4.45, 24.502], [7.818, 2.282, 20.31], [4.352, 7.299, 22.488], [6.191, 8.655, 20.535], [9.559, 3.456, 20.665], [2.624, 3.421, 20.463], [9.521, 0.93, 20.746], [4.354, 4.772, 22.688], [4.354, 8.55, 24.075], [6.231, 9.386, 17.034], [6.142, 3.442, 20.594], [7.855, 3.302, 24.076], [6.069, 10.049, 19.078], [6.122, 4.933, 19.098], [4.354, 10.022, 22.689], [2.557, 6.152, 20.814], [2.528, 4.934, 19.079], [4.319, 7.55, 20.382], [9.606, 0.637, 22.976], [0.858, 10.024, 22.689], [2.605, 5.887, 22.975], [7.854, 4.774, 22.686], [6.122, 0.889, 20.789], [0.808, 6.282, 18.788], [4.318, 8.986, 18.95], [9.624, 6.159, 20.841], [2.698, 4.699, 17.026], [9.605, 2.005, 24.448], [0.854, 7.298, 22.491], [2.146, 4.612, 14.206], [0.857, 8.024, 16.63], [7.632, 7.544, 14.857], [0.872, 0.986, 18.947], [4.242, 6.225, 18.859], [8.779, 1.804, 12.369], [3.312, 5.737, 13.059], [9.75, 10.382, 16.863], [7.758, 0.942, 18.702], [3.082, 7.712, 16.324], [7.887, 3.763, 18.763], [7.961, 6.287, 18.867], [3.555, 9.662, 15.262], [2.246, 7.687, 13.582], [7.052, 0.714, 15.885], [4.194, 6.02, 16.462], [3.232, 2.268, 16.953], [5.642, 0.425, 12.747], [7.372, 7.512, 17.09], [2.807, 9.17, 10.868], [4.458, 3.68, 18.732], [4.79, 1.31, 15.693], [7.705, 3.796, 11.759], [8.554, 5.003, 14.355], [9.413, 1.155, 14.576], [5.936, 9.663, 14.311], [9.415, 6.593, 16.322], [0.343, 3.778, 14.683], [6.508, 4.265, 13.616], [0.984, 9.824, 14.995], [6.052, 7.686, 13.485]]}, "run_times": ["melt and quench of 2 cells with the learned potential PET-MAD, 64 runs (174 atoms): 2,218 to 4,965 s each on 4 vCPUs (AMD EPYC, Intel Xeon).", "r²SCAN relaxation, 128 runs (174 atoms): 149 to 1,180 s each on 16 vCPUs (AMD EPYC, Intel Xeon).", "HSE06 single point, 4 runs (174 atoms): 470 to 795 s each on 16 vCPUs (AMD EPYC, Intel Xeon)."]}